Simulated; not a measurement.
{"formula": "Ca2Ag2Sn3", "space_group": "Cmcm", "property": "optical response and colour of a metal", "method": {"name": "r²SCAN", "program": "dft", "known_error": "In our tests on 21 metals, its reflectance near 633 nm missed the measured one by 4 percentage points in the median, but by 19 to 28 in copper, TiN and AuAl₂, and in an earlier test by 38 in VN."}, "notes": ["The spectrum is that of independent particles, without local fields or spin–orbit coupling. The free electrons' damping isn't calculated, but taken as 0.1 eV. The transitions between bands are smeared by 0.1 eV, and their lifetimes, which would smooth peaks and dips, are left out.", "A reflectance is a flat surface's at normal incidence, and the colour is that of its mirror reflection in daylight. They and ε are means over polarisations. The film is free-standing and has that mean ε, and the sunlight is AM1.5G. The sphere is far smaller than the wavelength, and a value for a range is a mean over photon energy.", "r²SCAN puts the filled d bands of Ag too high, so any transitions from them begin too low, in a true metal by some tenths of an eV.", "The lowest plasmon is taken as the first energy at which ε₁ rises through zero with an ε₂ under 2, or under 5 if that zero is sharp. The strongest peak of energy loss can lie far higher. Over 8 eV ε₁ often grazes zero, so the plasmon can be many eV wide, and another zero could have counted. Its energy hasn't been tested against measurement.", "The remaining notes are on the crystal's structure and ground state.", "r²SCAN puts grey tin, the reference for Sn, about 0.1 eV per atom too far below white tin, the metal (against the real difference in Mehl et al., arXiv:2010.07168). So a metal's formation energy can be about 0.1 eV too high for each Sn atom, as our fit to measured intermetallics also finds, with a wide scatter. That changes its energy above the hull only where elemental Sn is a competing phase."], "values": {"unscreened_plasma_energy_of_free_electrons_eV": 3.72, "least_unscreened_plasma_energy_over_polarisations_eV": 2.74, "polarisation_of_plasmon_and_onset": "along a", "lowest_plasmon_eV": 11.65, "interband_onset_eV": null, "reflectance_percent": {"450 nm": 51, "550 nm": 50, "633 nm": 47, "650 nm": 46}, "permittivity_at_633_nm": {"ε1": 9.5, "ε2": 21}, "interband_ε2": {"0.5 eV": 20, "0.75 eV": 15, "1 eV": 12, "1.25 eV": 13, "1.5 eV": 12, "2 eV": 21, "3 eV": 16, "5 eV": 5.5}, "colour_CIELAB": {"L*": 76, "a*": -2, "b*": -2, "C*": 2}, "sunlight_absorbed_by_an_opaque_piece_percent": 49, "daylight_through_a_10_nm_film_percent": 22, "width_of_hyperbolic_range_eV": 0.0, "absorption_of_a_small_sphere_in_water_um2_per_um3": {"400 to 700 nm": 12, "700 to 1350 nm": 8.1}, "mean_interband_ε2_from_800_to_2500_nm": 14}, "structure": {"cell": {"a": 4.683, "b": 20.311, "c": 7.537}, "sites": [["Ca", "4c", 0, 0.0522, 0.25], ["Ca", "4c", 0, 0.8404, 0.25], ["Ag", "8f", 0, 0.3054, 0.5553], ["Sn", "4c", 0, 0.2225, 0.25], ["Sn", "8f", 0, 0.4347, 0.0625]], "relaxed_in": "r²SCAN", "starting_structure": "a calculated one from the Alexandria database"}, "ground_state": {"method": "r²SCAN", "program": "dft", "energy_above_hull_meV_per_atom": 30, "magnetic_order": "none"}, "notes_on_the_results": {"notes": ["The free electrons' plasma energy is 3.72 eV (4.6 along a, 3.6 along b and 2.7 along c). The plasmon is given for light polarised along a, where the crystal conducts best. That polarisation's ε₁ first rises through zero at 1.38 eV, but with an ε₂ of 4.9 that is too damped to count as a plasmon. With such a loss a zero counts only if its width is under a fifth of its energy, and this one's width is 0.42 eV. The lowest zero that is sharp, or has little loss, is the plasmon at 11.65 eV.", "Up to 8 eV, the mean ε₂ of the transitions between bands has a local peak of 22 at 2.1 eV. For light polarised along a, the ε₂ of the transitions between bands is already over 1 at 0.3 eV, the lowest energy that is looked at, so no onset is given. A clear window, in which it stays under 1 just above the plasmon, is looked for only where the plasmon lies under 5 eV.", "At 633 nm, by axis, ε is 7.3 + 8.0i along a, 12 + 31i along b and 9.4 + 23i along c. Depending on the polarisation, it reflects 32% along a, 56% along b and 51% along c, a contrast of 24 points.", "Between 0.5 and 5 eV, a small sphere of it in water absorbs with its most prominent peak at 1.25 eV, where its cross-section for each volume is 12 μm² per μm³ and ε is −2.9 + 5.4i for the polarisation that absorbs most. By 5 eV that cross-section has risen further, to 94. The sphere's plasmon needs ε₁ near −3.5 and a small ε₂.", "From 2.21 eV to 3.19 eV, ε₁ is negative for one polarisation and positive for another, and that is the widest of several such stretches. But to count as hyperbolic it has to be larger in size than ε₂ in both, and no such range is 0.05 eV wide. Within that stretch it comes nearest at 2.83 eV, where ε is 6.8 + 13i along a, −7.9 + 16i along b and 0.53 + 19i along c."]}, "run_times": {"this_property": ["r²SCAN single point with independent-particle optics (14 atoms, 162 k-points, 221 bands, k·p interpolation between the k-points): 4.0 min on 4 vCPUs (AMD EPYC)."]}}